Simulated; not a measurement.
{"formula": "Sr5(PO4)3Br", "space_group": "P6_3/m", "property": "band gap", "method": {"name": "HSE06, without phonons or spin–orbit coupling, but for the values that name the coupling", "program": "dft"}, "values": {"band_gap_eV": 6.71, "gap_type": "direct", "valence_top_at": "Γ", "conduction_bottom_at": "Γ", "least_direct_gap_eV": 6.71, "band_gap_with_spin_orbit_eV": 6.69}, "structure": {"cell": {"a": 9.993, "c": 7.205}, "sites": [["Sr", "4f", "1/3", "2/3", 0.0019], ["Sr", "6h", 0.0066, 0.2633, 0.25], ["P", "6h", 0.4098, 0.3724, 0.25], ["O", "6h", 0.1394, 0.6564, 0.25], ["O", "6h", 0.5354, 0.1244, 0.25], ["O", "12i", 0.0909, 0.3595, 0.5762], ["Br", "2b", 0, 0, 0]], "relaxed_in": "r²SCAN", "starting_structure": "a measured one from the Crystallography Open Database"}, "ground_state": {"method": "r²SCAN", "program": "dft", "energy_above_hull_meV_per_atom": 0, "band_gap_eV": 5.81, "magnetic_order": "none"}, "notes_on_the_results": {"notes": ["The gap with spin–orbit coupling is HSE06's, less the 0.02 eV that the coupling takes from the gap in r²SCAN on this structure."], "on_the_method": {"known_error": "In our tests on 19 crystals other than halides to which it gave over 6 eV, HSE06 missed the measured gap, mostly an edge of absorption, by 0.65 eV on average, and was usually too narrow."}}, "run_times": {"this_property": ["HSE06 single point with band energies (42 atoms, 12 k-points, bands at 4 k-points): 52 s on 16 vCPUs (AMD EPYC).", "r²SCAN+SOC single point with band energies (42 atoms, 36 k-points, with a search for the band edges over many further k-points): 49 s on 16 vCPUs (AMD EPYC).", "Together these used 27 vCPU-minutes.", "Of these, the runs added for a study of the band edges with spin–orbit coupling (methods run: r²SCAN+SOC) used 13 vCPU-minutes.", "A calculation may also rest on runs that weren't added for it."]}}